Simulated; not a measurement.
{"formula": "SiTe2", "space_group": "Ibam", "property": "refractive index and optical absorption", "method": {"name": "r²SCAN+rVV10 by independent particles, moved to HSE06's gap, without excitons, local fields, phonons or spin–orbit coupling", "program": "dft", "known_error": "In our tests on 54 crystals with direct gaps over 1.2 eV, it missed the refractive index measured below the gap by 3% on average, while Abbe numbers were about a quarter too high, and absorption near the edge was often only half the measured."}, "notes": ["Coordinates of k are in the reciprocal axes of the conventional cell.", "The remaining notes are on the crystal's structure and ground state.", "The ground state's two gaps alone don't show whether spin–orbit coupling has inverted the bands.", "With spin–orbit coupling a gap in r²SCAN+rVV10 is usually too narrow, unless the bands are inverted, so it needn't be nearer the real one than the gap without."], "caution": "Some of these results are doubtful; see the notes after them.", "values": {"refractive_index_at_long_wavelengths": 2.8, "electronic_permittivity": 7.83, "refractive_index_at_589_nm": 3.27, "refractive_index_at_589_nm_by_polarisation": {"along a": 3.0, "along b": 3.13, "along c": 3.63}, "birefringence_at_long_wavelengths": 0.435, "birefringence_at_589_nm": 0.638, "abbe_number": null, "onset_of_direct_absorption_at_1_per_μm_eV": 1.81, "onset_above_band_gap_eV": 1.04, "onset_of_direct_absorption_at_10_per_μm_eV": 2.39, "direct_absorption_at_589_nm_per_μm": 2.8, "efficiency_of_an_ideal_solar_cell_0.5_μm_thick_by_direct_absorption_percent": 11.2}, "structure": {"cell": {"a": 6.791, "b": 9.486, "c": 6.438}, "sites": [["Si", "4a", 0, 0, 0.25], ["Te", "8j", 0.2185, 0.1326, 0]], "relaxed_in": "r²SCAN+rVV10", "starting_structure": "a calculated one from the Alexandria database"}, "ground_state": {"method": "r²SCAN+rVV10", "program": "dft", "energy_above_hull_meV_per_atom": 32, "magnetic_order": "none"}, "notes_on_the_results": {"notes": ["Every transition is moved up by 0.46 eV, which makes the least direct gap 0.90 eV, as in HSE06. The band gap in HSE06 is 0.77 eV, and without phonons nothing is absorbed between the two.", "The transition across r²SCAN+rVV10's least direct gap, at the zone-boundary point k = (0, 1, 0), is weak: its Kane energy 2|p|²/m is 0.02 eV, as a mean over polarisations (0.00 along a, 0.00 along b and 0.05 along c). The first transition at that point whose mean Kane energy is 1 eV or more lies 2.51 eV higher.", "Direct absorption that is under 1 per μm, but can still matter in a thick piece, begins at the least direct gap of 0.90 eV.", "Some polarisation reaches 1 per μm at 1.46 eV, and at 1.87 eV all of them do, a spread of 0.41 eV. By axis, it is first reached at 1.87 eV along a, 1.46 eV along b and 1.85 eV along c.", "Up to 8 eV, the mean ε₂, smoothed, has peaks of 4.7 at 2.6 eV, 12 at 4.4 eV and 11 at 5.5 eV.", "Light of 589 nm lies above the direct gap, so the index there is the real part of a complex one, which we haven't tested and which can change fast with the wavelength. The mean index rises by 0.2504 from 656 to 486 nm, for an Abbe number of 9.1, which doesn't count, since the crystal absorbs at or near those wavelengths.", "Sunlight (AM1.5G) offers 56.2 mA/cm² above the band gap of 0.77 eV, of which a film 500 nm thick on a mirror, with no reflection at its front, absorbs 25.8 by direct transitions. With only the radiative loss of a perfect absorber with that gap, a film's efficiency would be 11.2%. That is as uncertain as the absorption near the edge.", "The shift exceeds the gap that it corrects, so the strength of the absorption near the edge is uncertain. Local fields would lower the index and the absorption most for light polarised perpendicular to its chains. If p, d or f levels of Te form a band edge, spin–orbit coupling mixes them, which can brighten a weak or forbidden transition, though not one that parity forbids, and can shrink the spread between polarisations.", "Spin–orbit coupling, which is left out, narrows the band gap by 0.17 eV, but hardly changes the least direct one.", "The onsets share the error of HSE06's gap. In our tests on 27 semiconductors to which it gave under 1 eV, HSE06 missed the measured gap by 0.2 eV on average.", "The remaining notes are on the crystal's structure and ground state.", "The crystal's relaxation moved far from the starting structure.", "The crystal lies 32 meV per atom above another structure of this formula, one built by analogy with a form of SiS₂, in space group P2_1/c, whose strongest bonds, judged by their lengths, form a three-dimensional network.", "In r²SCAN+rVV10, a gap as narrow as this crystal's is often half the real one, or less."]}, "run_times": {"this_property": ["HSE06 single point with band energies (6 atoms, 75 k-points, bands at 4 k-points): 22 s on 16 vCPUs (AMD EPYC).", "r²SCAN+rVV10 single point with independent-particle optics, 2 runs (6 atoms, 180 k-points): 20 s (1 k-point for the optics, 9 empty bands) and 2.9 min (36 empty bands) on 4 vCPUs (AMD EPYC).", "Together these used 19 vCPU-minutes."]}}